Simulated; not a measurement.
{"formula": "Sr4Se3S", "space_group": "P4/mmm", "property": "large polarons", "method": {"name": "r²SCAN+rVV10, by Fröhlich's model and Feynman's solution of it, from the band masses, the Born charges and the vibrations at Γ, with the response to a field in r²SCAN", "program": "dft", "known_error": "In our tests on six simple semiconductors and halides, the electrons' coupling lay within 20% of the value that follows from measurements in five (listed by Devreese, arXiv:cond-mat/0004497) and was half of it in CuCl (whose measured phonon we took from memory), and holes, edges of d or f bands and compounds of Pb, Bi or Po weren't tested."}, "notes": ["Spin–orbit coupling is left out. Where an edge is made of the levels of Se, other than s levels, it can change that carrier's mass severalfold, and the other values change with the mass.", "Masses are in electron masses, at the polar phonons' energy from each band edge, and α is the Fröhlich coupling. The model leaves out short-range forces, which can trap a carrier whatever its α.", "The remaining notes are on the crystal's structure and ground state.", "The gap in r²SCAN+rVV10 is typically 20 to 30% too narrow, by our tests."], "values": {"electron_frohlich_coupling": null, "electron_polaron_binding_meV": null, "electron_polaron_mass_m_e": null, "hole_frohlich_coupling": 2.2, "hole_polaron_binding_meV": 63, "hole_polaron_mass_m_e": 1.1, "mean_longitudinal_polar_phonon_meV": 28}, "structure": {"cell": {"a": 4.377, "c": 12.371}, "sites": [["Sr", "1a", 0, 0, 0], ["Sr", "1b", 0, 0, 0.5], ["Sr", "2h", 0.5, 0.5, 0.2549], ["Se", "1c", 0.5, 0.5, 0], ["Se", "2g", 0, 0, 0.2516], ["S", "1d", 0.5, 0.5, 0.5]], "relaxed_in": "r²SCAN+rVV10", "starting_structure": "a calculated one from the Open Quantum Materials Database"}, "ground_state": {"method": "r²SCAN+rVV10", "program": "dft", "energy_above_hull_meV_per_atom": 8, "magnetic_order": "none"}, "notes_on_the_results": {"notes": ["ε∞ is 4.61 and ε₀ is 10.4, and 1/ε∞ − 1/ε₀, as a mean over directions, is 0.120. The longitudinal polar modes that screen most lie between 25 and 31 meV.", "Electrons, at Γ: the conductivity mass is 0.39, and α uses ⟨√m⟩² = 0.43. Summed over the polar modes, α is 1.75, and with a mean phonon of 28 meV the length √(ħ/2mω) is 17.8 Å. The polaron is bound by 49.9 meV, and its mass is 0.57. With the band's anisotropy, the coupling is taken to add to the polaron's mass as α = 1.97 would in a round band. By direction and band, the masses run from about 0.29 to 1.2 or more, so one mass stands for them only roughly. None of these numbers for the electrons counts as a value, since in r²SCAN+rVV10 another valley at M, or a flat stretch of the band, lies within 0.05 eV of their edge, and the model leaves that out.", "Holes, at Γ: the conductivity mass is 0.69, and α uses ⟨√m⟩² = 0.68, over 3 bands. Summed over the polar modes, α is 2.20, and with a mean phonon of 28 meV the length √(ħ/2mω) is 14.2 Å. The polaron is bound by 63.1 meV, and its mass is 1.1. With the band's anisotropy, the coupling is taken to add to the polaron's mass as α = 2.48 would in a round band. The bands' mixing, which is left out, would make the polaron heavier. By direction and band, the masses run from about 0.21 to 1.6 or more, so one mass stands for them only roughly."]}, "run_times": {"this_property": ["r²SCAN+rVV10 finite-difference Γ-point phonons with their ground state (8 atoms, 72 k-points): 19 s on 16 vCPUs (AMD EPYC).", "r²SCAN DFPT permittivity and Born charges with their ground state (8 atoms, 72 k-points, further k-points of its own for the field's response): 9 s on 16 vCPUs (AMD EPYC).", "r²SCAN+rVV10 single point with band energies, 3 runs (8 atoms, 36 k-points): from 7 s (bands at 4 k-points) to 18 s (bands at 49 k-points) on 4 vCPUs (Intel Xeon), summing to 33 s.", "Together these used 9.7 vCPU-minutes."]}}